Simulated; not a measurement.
{"formula": "InAsS3", "space_group": "Cmc2_1", "property": "point defect", "of": {"defect": "S vacancy", "site": ["S", "4a", 0, 0.0803, 0.3419]}, "method": {"name": "DD-RSH-CAM supercell at one k-point, with the atoms held where r²SCAN+rVV10 left them after a search in PBEsol, and corrected for its size", "program": "VASP 6.6.1, with our DFT code for the band gap and the permittivities, and pydefect 0.10.1 for the correction", "known_error": "Seven anion vacancies' levels were 0.2 eV from measured ones on average."}, "notes": ["Charges from +2 to −4 were calculated, in a supercell of 50 atoms whose images lie 9.7 Å apart. There, at one mean-value k-point, away from Γ, VASP relaxed 22 defect structures with PBEsol, and then, with r²SCAN+rVV10, the best at each charge that the defect held. A relaxation stops, often at its first step in the second functional, once it is predicted to gain under 4 meV more in the first or 8 meV in the second, and that gain is counted. One that runs out of steps may have up to 50 meV left. The size correction (after Kumagai and Oba) uses a static permittivity of 8 to 96 by axis. Of three sites it is on the one that is lowest at a charge of +2, by 0.22 and 0.60 eV in PBEsol. Its other charges were started only there, and on another site its levels may differ.", "Only the nearest neighbours are listed, so longer bonds may be left out.", "The remaining notes are on the crystal's structure and ground state.", "The gap in r²SCAN+rVV10 is typically 20 to 30% too narrow, by our tests."], "caution": "Some of these results are doubtful; see the notes after them.", "structure": {"cell": {"a": 3.692, "b": 18.704, "c": 6.313}, "sites": [["In", "4a", 0, 0.164, 0], ["As", "4a", 0, 0.3546, 0.001], ["S", "4a", 0, 0.0803, 0.3419], ["S", "4a", 0, 0.2505, 0.6501], ["S", "4a", 0, 0.4137, 0.3225]], "relaxed_in": "r²SCAN+rVV10", "starting_structure": "a calculated one from the Alexandria database"}, "values": {"host_band_gap_eV": 1.55, "stable_charges": [2, 0, -1, -2], "further_charges_may_be_stable": true, "transition_levels": [{"charges": "+2/0", "above_valence_band_eV": 1.2, "below_conduction_band_eV": 0.35}, {"charges": "0/-1", "above_valence_band_eV": 1.29, "below_conduction_band_eV": 0.26}, {"charges": "-1/-2", "above_valence_band_eV": 1.3, "below_conduction_band_eV": 0.25}]}, "ground_state": {"method": "r²SCAN+rVV10", "program": "our DFT code", "energy_above_hull_meV_per_atom": 40, "magnetic_order": "none"}, "notes_on_the_results": {"notes": ["VASP then ran DD-RSH-CAM on seven of the defect's structures and on the perfect cell, with the atoms held. Those are the states that were stable in r²SCAN or might become so, and the hybrid hasn't tested any other charge. The valence-band top is the perfect cell's highest level, moved by r²SCAN's step from its k-point to the true top, and the gap of 1.5 eV is DD-RSH-CAM's by our DFT code. DD-RSH-CAM's share of exact exchange falls from 100% at short range to 11% at long range, which is the inverse of the crystal's electronic permittivity, and is half way between at 0.4 Å.", "The study in r²SCAN has these doubts. A charge more negative than −2 would be unusual for this defect, and isn't counted. The charge −3 misses being stable by 0.21 eV. But its electron is taken to move with the conduction-band bottom from r²SCAN to HSE06, which adds 0.17 eV, while those at −4 aren't, in much the same structure. So it may be stable, and its energy and levels aren't settled. Whether a charge more negative than −2 is stable isn't known, since that turns on an energy that this method can't give. The hybrid ran only on its structures, so a level beside a charge of −4 isn't settled here either.", "As the Fermi level rises through the gap, the defect's charge seems to go from +2 to 0, then −1, then −2, then −4. (+2/0) lies 1.20 eV above the valence-band top and 0.35 eV below the conduction-band bottom. It takes more than one electron at once (negative U), and there the charge +1 lies 0.28 eV higher. (0/−1) lies 1.29 eV above the valence-band top and 0.26 eV below the conduction-band bottom. (−1/−2) lies 1.30 eV above the valence-band top and 0.25 eV below the conduction-band bottom. (−2/−4) isn't settled, and came out 1.33 eV above the valence-band top and 0.22 eV below the conduction-band bottom. It takes more than one electron at once, but there the charge −3 lies 0.08 eV higher, so near that a negative U isn't shown.", "Counting from the valence-band top, the study from r²SCAN+rVV10's energies, in HSE06's gap of 1.5 eV, has (+2/0) at 1.00 eV; (0/−2) at 1.09 eV; (−2/−4) at 1.27 eV. That puts (+2/0) 0.50 eV, (0/−2) 0.41 eV and (−2/−4) 0.22 eV below HSE06's conduction-band bottom. Not all of that study's levels are settled.", "At a charge of +2, its 2 nearest As (at first 2.43 Å away) move by 0.2 to 0.4 Å outwards, and its nearest In (at first 2.67 Å away) moves about 0.35 Å outwards. At a charge of 0, its 2 nearest As (at first 2.43 Å away) move by 0.1 to 0.4 Å outwards, and its nearest In (at first 2.67 Å away) moves about 0.85 Å inwards. At a charge of −1, with one unpaired electron and 48% of the atoms' spin on one As, its 2 nearest As (at first 2.43 Å away) move about 0.1 Å outwards, and its nearest In (at first 2.67 Å away) moves about 0.85 Å inwards. At a charge of −2, one In atom nearby moves 1.1 Å towards the site, and then has 4 S at 2.77 to 2.93 Å and 2 As at 2.90 Å. At a charge of −4, its 2 nearest As (at first 2.43 Å away) move by 0.1 to 0.4 Å inwards, and its nearest In (at first 2.67 Å away) moves about 0.85 Å inwards.", "That near the conduction-band bottom, and at so high a charge, (−1/−2) and (−2/−4) may not lie in the gap at all, given the error of the correction for the cell's size. At a charge of −4 the defect has more electrons than its kind usually holds. The extra electrons may be trapped on the host's atoms beside it, and no run shows whether they would be lower if trapped far away.", "In r²SCAN another spin lay about as low at a charge of −2. The hybrid wasn't run with that spin, so such a charge may be more stable than it seems here.", "The charge −1 is stable by only 0.01 eV, which is within this method's error, so it may not be stable at all."]}, "run_times": {"this_property": ["Our DFT code, r²SCAN DFPT permittivity and Born charges with their ground state (10 atoms, 60 k-points, further k-points of its own for the field's response): 28 s on 16 vCPUs (AMD EPYC).", "Our DFT code, RPA@r²SCAN dielectric matrix at one q-point with its ground state (10 atoms, 6 k-points, 909 empty bands, 150 eV screening cutoff): 31 s on 16 vCPUs (AMD EPYC).", "Our DFT code, DD-RSH-CAM single point (10 atoms, 100 k-points): 1.7 min on 16 vCPUs (Intel Xeon).", "Our DFT code, DD-RSH-CAM's screened stand-in single point with band energies (10 atoms, 100 k-points, bands at 2 k-points): 2.3 min on 16 vCPUs (Intel Xeon).", "Our DFT code, r²SCAN single point, 2 runs (10 atoms): 10 s (40 k-points) and 15 s (200 k-points) on 4 vCPUs (AMD EPYC).", "Our DFT code, r²SCAN single point with band energies, 3 runs (10 atoms, 40 k-points): from 10 s (bands at 8 k-points) to 21 s (bands at 63 k-points) on 4 vCPUs (AMD EPYC), summing to 45 s.", "Our DFT code, HSE06 single point with band energies (10 atoms, 100 k-points, bands at 2 k-points): 2.2 min on 16 vCPUs (Intel Xeon).", "Our DFT code, r²SCAN single point with band energies (10 atoms, 135 k-points, bands at 4 k-points): 17 s on 4 vCPUs (Intel Xeon).", "Our DFT code, r²SCAN DFPT Γ-point phonons, permittivity and Born charges with their ground state (10 atoms, 60 k-points, 240-point k-mesh for the density and further k-points of its own for the field's response): 67 s on 16 vCPUs (Intel Xeon).", "pydefect, finite-size charge corrections, 32 runs: 2 to 4 s each on 4 vCPUs, summing to 83 s.", "Its runs, timed or not, include those on the perfect crystal, and the semilocal search for the defect's structures."]}}